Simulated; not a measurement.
{"formula": "SrCu4As2", "space_group": "R-3m", "property": "surface energy and work function", "of": {"face": "(0 0 0 1)", "termination": "half a plane of Sr, with As at 2.02 Å beneath it as cut"}, "method": {"name": "r²SCAN on a slab", "program": "dft", "known_error": "In our r²SCAN tests, work functions were 0.2 eV too low on average and up to 0.7 (37 faces of 16 crystals), and five elements' mean surface energies within 21% of measurement; compounds' are untested."}, "notes": ["Those differ slightly, which adds to the error of any difference between the runs, and can by itself fail a check.", "The surface stress is rough: in our test on one face of a metal, it went from 0.8 to 1.9 N/m with the mesh and the thickness.", "The cut leaves half of one plane on each side, and a face that ends in a whole plane can have very different values.", "The cut breaks 20.0 Sr–As (3.14 Å) bonds per nm², for the two new faces together.", "The slab is bare and stoichiometric. A learned potential (PET-OMat) chose its cut and starting positions, from which r²SCAN relaxed it. A reconstruction may have been missed, and no other thickness was tried."], "structure": {"cell": {"a": 4.159, "c": 23.598}, "sites": [["Sr", "3a", 0, 0, 0], ["Cu", "6c", 0, 0, 0.1447], ["Cu", "6c", 0, 0, 0.4412], ["As", "6c", 0, 0, 0.2476]], "relaxed_in": "r²SCAN", "starting_structure": "a measured one from the Crystallography Open Database", "slab": {"atoms": 28, "thickness_A": 15.7, "surface_cell": {"a": 4.16, "b": 7.2, "gamma": 90.0}}}, "values": {"surface_energy_J_per_m2": 1.07, "work_function_eV": 2.39, "tensile_surface_stress_averaged_over_directions_N_per_m": 0.6, "outer_atoms_move_out_from_slab_middle_A": {"Sr": -0.25}}, "ground_state": {"method": "r²SCAN", "program": "dft", "energy_above_hull_meV_per_atom": 28, "magnetic_order": "none"}, "notes_on_the_results": {"notes": ["Another cut of this face gives 0.89 J/m²."]}, "run_times": {"this_property": ["The learned potential PET-OMat, first guess at the structure, which DFT may not use (7 atoms): 15 s on 4 vCPUs (AMD EPYC).", "The learned potential PET-OMat, screening and relaxations of candidate slabs, 3 runs (at most 112 atoms): from 33 s (1 face) to 5.6 min (13 faces) on 16 vCPUs (AMD EPYC), summing to 7.4 min.", "r²SCAN relaxation in a fixed cell, 4 runs (cell with vacuum): from 12 s (14 atoms, 81 k-points, 4 steps) to 55 s (28 atoms, 36 k-points, 5 steps) on 16 vCPUs (AMD EPYC), summing to 2.6 min.", "r²SCAN single point, 3 runs: from 43 s (28 atoms, 78 k-points, cell with vacuum) to 1.8 min (14 atoms, 936 k-points) on 16 vCPUs (AMD EPYC), summing to 3.6 min.", "r²SCAN single point, 4 runs: from 28 s (14 atoms, 169 k-points, cell with vacuum) to 2.1 min (7 atoms, 1,729 k-points) on 4 vCPUs (AMD EPYC), summing to 5.8 min.", "r²SCAN single point (28 atoms, 104 k-points, cell with vacuum): 1.9 min on 16 vCPUs (AMD EPYC).", "Together these used 4.5 vCPU-hours.", "These runs were for 4 cuts of its faces together."]}}